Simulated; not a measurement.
{"formula": "Cs(NH3)NH2", "space_group": "Pnma", "property": "point defect", "of": {"defect": "O on N's site", "site": ["N", "4c", 0.4945, 0.25, 0.7398]}, "method": {"name": "DD-RSH-CAM supercell at one k-point, with the atoms held where r²SCAN left them after a search in PBEsol, and corrected for its size", "program": "VASP 6.6.1, with our DFT code for the band gap and the permittivities, and pydefect 0.10.1 for the correction", "known_error": "Seventeen donors' levels were 0.19 eV from measured ones on average, but the six deeper than 0.1 eV were 0.4 off and the worst 1.7."}, "notes": ["Only the nearest neighbours are listed, so longer bonds may be left out.", "The remaining notes are on the crystal's structure and ground state.", "The gap in r²SCAN is typically 20 to 30% too narrow, by our tests."], "caution": "Some of these results are doubtful; see the notes after them.", "values": {"host_band_gap_eV": 5.99, "stable_charges": [1, -1], "transition_levels": [{"charges": "+1/-1", "above_valence_band_eV": 4.79, "below_conduction_band_eV": 1.2}]}, "structure": {"cell": {"a": 7.167, "b": 5.336, "c": 9.915}, "sites": [["Cs", "4c", 0.2205, 0.25, 0.071], ["N", "4c", 0.1426, 0.25, 0.376], ["N", "4c", 0.4945, 0.25, 0.7398], ["H", "4c", 0.1252, 0.25, 0.4784], ["H", "4c", 0.1362, 0.25, 0.756], ["H", "4c", 0.2849, 0.25, 0.3667], ["H", "8d", 0.0488, 0.5933, 0.2928]], "relaxed_in": "r²SCAN", "starting_structure": "a calculated one from the Materials Project"}, "ground_state": {"method": "r²SCAN", "program": "our DFT code", "energy_above_hull_meV_per_atom": 0, "magnetic_order": "none"}, "notes_on_the_results": {"notes": ["Charges from +1 to −1 were calculated, in a supercell of 128 atoms whose images lie 12.2 Å apart. There, at one mean-value k-point, away from Γ, VASP relaxed ten defect structures with PBEsol, and then, with r²SCAN, the best at each charge that the defect held. A relaxation stops, often at its first step in the second functional, once it is predicted to gain under 4 meV more in the first or 8 meV in the second, and that gain is counted. One that runs out of steps may have up to 50 meV left. The size correction (after Kumagai and Oba) uses a static permittivity of 5.5 to 9.7 by axis. Of two sites it is on the one that is lowest at a charge of +1, by 0.51 eV in PBEsol. Its other charges were started only there, and on another site its levels may differ.", "VASP then ran DD-RSH-CAM on three of the defect's structures and on the perfect cell, with the atoms held. Those are the states that were stable in r²SCAN or might become so, and the hybrid hasn't tested any other charge. The valence-band top is the perfect cell's highest level, moved by r²SCAN's step from its k-point to the true top, and the gap of 6.0 eV is DD-RSH-CAM's by our DFT code. DD-RSH-CAM's share of exact exchange falls from 100% at short range to 37% at long range, which is the inverse of the crystal's electronic permittivity, and is half way between at 0.4 Å.", "As the Fermi level rises through the gap, the defect's charge goes from +1 to −1. (+1/−1) lies 4.79 eV above the valence-band top and 1.20 eV below the conduction-band bottom. It takes more than one electron at once (negative U), and there the charge 0 lies 0.71 eV higher.", "Counting from the valence-band top, the study from r²SCAN's energies, in HSE06's gap of 3.9 eV, has (+1/−1) at 3.20 eV. That puts (+1/−1) 0.73 eV below HSE06's conduction-band bottom.", "At a charge of +1, it has 1 H at 0.97 Å, where N had 3 H at 1.03 Å (of which 2 H are now 1.75 Å away), and lies 0.7 Å off the site, and 2 H atoms have moved 1.1 Å away from the defect's site. At a charge of −1, it has 2 H at 1.02 to 1.07 Å, where N had 3 H at 1.03 Å (of which 1 H is now 2.31 Å away), and lies 1.0 Å off the site, and 2 H atoms have moved 1.1 to 1.2 Å off their sites.", "At a charge of −1, DD-RSH-CAM leaves a force of 1.2 eV/Å, net of any in the perfect cell, on an atom, so that state might gain up to some tenths of an eV by relaxing.", "The remaining notes are on the crystal's structure and ground state.", "Learned potentials relaxed some other structures of this formula and put them higher, and DFT didn't calculate them, so one may still be lower."]}, "run_times": {"this_property": ["Our DFT code, r²SCAN DFPT permittivity and Born charges with their ground state (32 atoms, 36 k-points, further k-points of its own for the field's response): 15 s on 16 vCPUs (AMD EPYC).", "Our DFT code, RPA@r²SCAN dielectric matrix at one q-point with its ground state (32 atoms, 2 k-points, 1,582 empty bands, 150 eV screening cutoff): 24 s on 16 vCPUs (AMD EPYC).", "Our DFT code, DD-RSH-CAM single point (32 atoms, 18 k-points): 30 s on 16 vCPUs (AMD EPYC).", "Our DFT code, DD-RSH-CAM's screened stand-in single point with band energies (32 atoms, 18 k-points, bands at 2 k-points): 89 s on 16 vCPUs (Intel Xeon).", "Our DFT code, r²SCAN single point (32 atoms, 36 k-points): 10 s on 4 vCPUs (Intel Xeon).", "Our DFT code, HSE06 single point with band energies (32 atoms, 18 k-points, bands at 2 k-points): 38 s on 16 vCPUs (AMD EPYC).", "Our DFT code, r²SCAN single point with band energies (32 atoms, 64 k-points, bands at 4 k-points): 4 s on 16 vCPUs (AMD EPYC).", "Our DFT code, r²SCAN DFPT Γ-point phonons, permittivity and Born charges with their ground state (32 atoms, 36 k-points, further k-points of its own for the field's response): 45 s on 16 vCPUs (AMD EPYC).", "pydefect, finite-size charge corrections, 11 runs: 2 to 3 s each on 4 vCPUs, summing to 25 s.", "Its runs, timed or not, include those on the perfect crystal, and the semilocal search for the defect's structures."]}}